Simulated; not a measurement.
{"formula": "NpI2Cl5", "space_group": "P-1", "property": "Bader charges", "method": {"name": "r²SCAN+rVV10, with Bader's analysis of the density", "program": "our DFT code", "known_error": "In our tests on over 100 crystals, our DFT code's and VASP's mean charges of an element differed by 0.01 e in the median, and by about 0.3 e at most, in perchlorates, where our DFT code's match a calculation with all the electrons."}, "notes": ["Sites are numbered by element in the order of the structure's list, and are given only where an element's atoms differ by 0.05 e or more.", "A Bader charge is not an oxidation state: in a salt it's usually smaller, and in an alloy it also counts how the atoms share the space.", "Our own script averages the atoms' charges, and gives any maximum of the density on a bond between two like atoms of a non-metal or metalloid to those atoms.", "The values leave out spin–orbit coupling.", "The remaining notes are on the crystal's structure and ground state.", "A partly filled 5f shell has several states in r²SCAN, and a calculation can end in one that is up to 0.1 eV per atom above the lowest, with another gap and another ranking of the magnetic orders. An order of the 5f electrons can distort a crystal far more here than it really does: in our tests it strained a cubic one by 3.5%.", "The ground state's moments on neptunium are the spins alone, without the orbital moments that spin–orbit coupling brings. The real moments on neptunium, and their order, may be quite different, or they may vanish.", "r²SCAN puts the filled 5f levels of neptunium too high and the empty ones too low, so the real gap may be much wider than r²SCAN's, as it was by 1.5 to 2 eV in our tests of three dioxides.", "r²SCAN+rVV10 can choose the wrong magnetic order, or give one to a crystal that really has none."], "caution": "The crystal's structure or ground state is in some doubt; see the notes after the results.", "structure": {"cell": {"a": 7.676, "b": 8.597, "c": 9.069, "alpha": 92.26, "beta": 108.33, "gamma": 106.9}, "sites": [["Np", "1a", 0, 0, 0], ["Np", "1f", 0.5, 0, 0.5], ["I", "2i", 0.0972, 0.4157, 0.6361], ["I", "2i", 0.3927, 0.6412, 0.8596], ["Cl", "2i", 0.0833, 0.2604, 0.1804], ["Cl", "2i", 0.1772, 0.8921, 0.5564], ["Cl", "2i", 0.2403, 0.1614, 0.8648], ["Cl", "2i", 0.3036, 0.9236, 0.1864], ["Cl", "2i", 0.4911, 0.2904, 0.5263]], "relaxed_in": "r²SCAN+rVV10", "starting_structure": "a calculated one from the Alexandria database"}, "values": {"mean_charges_e": {"Np": 2.31, "I": 0.31, "Cl": -0.59}, "charges_of_unlike_sites_e": {"I1": 0.42, "I2": 0.2, "Cl1": -0.57, "Cl2": -0.56, "Cl3": -0.57, "Cl4": -0.65, "Cl5": -0.58}, "mean_basin_volumes_Å3": {"Np": 18.4, "I": 39.8, "Cl": 32.2}}, "ground_state": {"method": "r²SCAN+rVV10", "program": "our DFT code", "energy_above_hull_meV_per_atom": 65, "magnetic_order": "ferrimagnetic"}, "notes_on_the_results": {"notes": ["The basins leave out 4% of the cell, where the density is under 0.001 electrons per bohr³.", "The remaining notes are on the crystal's structure and ground state.", "The crystal's relaxation began in space group C2/m with 8 atoms in the primitive cell, and didn't keep that symmetry.", "Its opposed Np moments are equal, as in an antiferromagnet, and it counts as ferrimagnetic only because no symmetry relates their sites.", "Against the structure on which the magnetic orders were first compared, the lowest one's relaxation strains the crystal by up to 13.5% and shifts atoms by up to 1.48 Å."]}, "run_times": {"this_property": ["Our DFT code, r²SCAN+rVV10 single point with Bader charges (16 atoms, 210 k-points, spin-polarised): 6.7 min on 16 vCPUs (Intel Xeon)."]}}